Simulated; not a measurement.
{"formula": "HfTiNb2", "space_group": "F-43m", "property": "optical response and colour of a metal", "method": {"name": "r²SCAN", "program": "dft", "known_error": "In our tests on 21 metals, its reflectance near 633 nm missed the measured one by 4 percentage points in the median, but by 19 to 28 in copper, TiN and AuAl₂, and in an earlier test by 38 in VN."}, "notes": ["The spectrum is that of independent particles, without local fields or spin–orbit coupling. The free electrons' damping isn't calculated, but taken as 0.1 eV. The transitions between bands are smeared by 0.1 eV, and their lifetimes, which would smooth peaks and dips, are left out.", "A reflectance is a flat surface's at normal incidence, and the colour is that of its mirror reflection in daylight. They and ε are means over polarisations. The film is free-standing and has that mean ε, and the sunlight is AM1.5G. The sphere is far smaller than the wavelength, and a value for a range is a mean over photon energy. The dip is the lowest clear local minimum from 390 to 750 nm, and its place is only rough.", "These are the figures of the magnetic order that is given, and can change much with that order. The plasma energy and colour can be far off if the moments are false.", "The lowest plasmon is taken as the first energy at which ε₁ rises through zero with an ε₂ under 2, or under 5 if that zero is sharp. The strongest peak of energy loss can lie far higher. Over 8 eV ε₁ often grazes zero, so the plasmon can be many eV wide, and another zero could have counted. Its energy hasn't been tested against measurement.", "The remaining notes are on the crystal's structure and ground state.", "r²SCAN can give a metal moments that are too large, or that the real one lacks, and can choose the wrong order."], "structure": {"cell": {"a": 6.719}, "sites": [["Hf", "4a", 0, 0, 0], ["Ti", "4c", 0.25, 0.25, 0.25], ["Nb", "4b", 0.5, 0.5, 0.5], ["Nb", "4d", 0.75, 0.75, 0.75]], "relaxed_in": "r²SCAN", "starting_structure": "a calculated one from the Open Quantum Materials Database"}, "values": {"unscreened_plasma_energy_of_free_electrons_eV": 5.79, "lowest_plasmon_eV": 9.95, "interband_onset_eV": null, "reflectance_percent": {"450 nm": 47, "550 nm": 44, "633 nm": 54, "650 nm": 56}, "permittivity_at_633_nm": {"ε1": -4.0, "ε2": 13}, "dip_in_reflectance": {"wavelength_nm": 520, "reflectance_percent": 44}, "interband_ε2": {"0.5 eV": 94, "0.75 eV": 43, "1 eV": 35, "1.25 eV": 31, "1.5 eV": 18, "2 eV": 12, "3 eV": 17, "5 eV": 11}, "plasmonic_quality_−ε1/ε2_at_633_nm": 0.32, "colour_CIELAB": {"L*": 73, "a*": 7, "b*": -1, "C*": 7}, "sunlight_absorbed_by_an_opaque_piece_percent": 37, "daylight_through_a_10_nm_film_percent": 34, "absorption_of_a_small_sphere_in_water_um2_per_um3": {"400 to 700 nm": 16, "700 to 1350 nm": 4.8}, "mean_interband_ε2_from_800_to_2500_nm": 38}, "ground_state": {"method": "r²SCAN", "program": "dft", "energy_above_hull_meV_per_atom": 79, "magnetic_order": "ferromagnetic"}, "notes_on_the_results": {"notes": ["The mean ε₁ first rises through zero at 2.17 eV, but with an ε₂ of 12 that is too damped to count as a plasmon. The lowest zero that is sharp, or has little loss, is the plasmon at 9.95 eV.", "Up to 8 eV, the mean ε₂ of the transitions between bands has local peaks of 17 at 3.0 eV and 18 at 4.2 eV. It is already over 1 at 0.3 eV, the lowest energy that is looked at, so no onset is given. A clear window, in which it stays under 1 just above the plasmon, is looked for only where the plasmon lies under 5 eV.", "Between 0.5 and 5 eV, a small sphere of it in water absorbs with its most prominent peak at 2.08 eV, where its cross-section for each volume is 18 μm² per μm³ and ε is −1.6 + 12i. By 5 eV that cross-section has risen further, to 49. The sphere's plasmon needs ε₁ near −3.5 and a small ε₂."]}, "run_times": {"this_property": ["r²SCAN single point with independent-particle optics (4 atoms, 3,456 k-points, 78 bands, k·p interpolation between the k-points, spin-polarised): 4.5 min on 4 vCPUs (Intel Xeon)."]}}